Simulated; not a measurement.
{"formula": "La3PdAg", "space_group": "P-1", "property": "Bader charges", "method": {"name": "r²SCAN, with Bader's analysis of the density", "program": "our DFT code", "known_error": "In our tests on over 100 crystals, our DFT code's and VASP's mean charges of an element differed by 0.01 e in the median, and by about 0.3 e at most, in perchlorates, where our DFT code's match a calculation with all the electrons."}, "notes": ["Sites are numbered by element in the order of the structure's list, and are given only where an element's atoms differ by 0.05 e or more.", "A Bader charge is not an oxidation state: in a salt it's usually smaller, and in an alloy it also counts how the atoms share the space.", "Our own script averages the atoms' charges, and gives any maximum of the density on a bond between two like atoms of a non-metal or metalloid to those atoms.", "Electrons between the atoms, as in an electride, count as an atom's unless the density has a maximum there."], "caution": "The crystal's structure or ground state is in some doubt; see the notes after the results.", "values": {"mean_charges_e": {"La": 1.02, "Pd": -1.67, "Ag": -1.39}, "charges_of_unlike_sites_e": {"La1": 1.04, "La2": 1.12, "La3": 0.9}, "mean_basin_volumes_Å3": {"La": 27.7, "Pd": 29.4, "Ag": 32.5}}, "structure": {"cell": {"a": 5.814, "b": 6.769, "c": 8.44, "alpha": 97.83, "beta": 101.67, "gamma": 113.18}, "sites": [["La", "2i", 0.0549, 0.1891, 0.3322], ["La", "2i", 0.2999, 0.8154, 0.1204], ["La", "2i", 0.3152, 0.4582, 0.7407], ["Pd", "2i", 0.2243, 0.1965, 0.9951], ["Ag", "2i", 0.3629, 0.7657, 0.482]], "relaxed_in": "r²SCAN", "starting_structure": "a calculated one from the Alexandria database"}, "ground_state": {"method": "r²SCAN", "program": "our DFT code", "energy_above_hull_meV_per_atom": 60, "magnetic_order": "none"}, "notes_on_the_results": {"notes": ["The remaining notes are on the crystal's structure and ground state.", "Started from a learned potential's guess instead, DFT relaxes the crystal into another form, with space group P-1 and 30.16 Å³ per atom, which is 4 meV per atom lower."]}, "run_times": {"this_property": ["Our DFT code, r²SCAN single point with Bader charges (10 atoms, 336 k-points): 30 s on 16 vCPUs (AMD EPYC)."]}}